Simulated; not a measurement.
{"formula": "Cr2ZrS4", "space_group": "C2/m", "property": "band gap", "method": {"name": "HSE06, without phonons or spin–orbit coupling", "program": "dft", "known_error": "In our tests HSE06 left no gap in two magnets that are measured to have one of about 1 eV or more."}, "notes": ["The calculation keeps the crystal's symmetry, so it could miss a gap that needs orbitals or charges to order, or atoms to pair.", "The remaining notes are on the crystal's structure and ground state.", "Without a U, r²SCAN can turn an insulating sulfide or selenide with moments into a metal, as r²SCAN did GaV₄S₈ in our tests, though most such metals had no gap in HSE06 either.", "r²SCAN can give a metal moments that are too large, or that the real one lacks, and can choose the wrong order."], "structure": {"cell": {"a": 13.444, "b": 3.519, "c": 6.187, "beta": 117.25}, "sites": [["Cr", "4i", 0.2605, 0, 0.2734], ["Zr", "2a", 0, 0, 0], ["S", "4i", 0.1336, 0, 0.4577], ["S", "4i", 0.3624, 0, 0.0261]], "relaxed_in": "r²SCAN", "starting_structure": "a guess, made by putting other elements into another crystal's structure, and relaxing or resizing it with learned potentials"}, "values": {"band_gap_eV": 0.0}, "ground_state": {"method": "r²SCAN", "program": "dft", "energy_above_hull_meV_per_atom": 47, "band_gap_eV": 0.0, "magnetic_order": "ferromagnetic"}, "notes_on_the_results": {"notes": ["Neither spin has a gap at the Fermi level in HSE06."]}, "run_times": {"this_property": ["HSE06 single point with band energies, 2 runs (7 atoms, 135 k-points, bands at 10 k-points, spin-polarised): 57 to 63 s each on 16 vCPUs (AMD EPYC).", "PBEsol+U single point, 6 runs (7 atoms, 30 k-points, spin-polarised): 6 to 9 s each on 4 vCPUs (AMD EPYC), summing to 44 s.", "PBEsol+U search for the lowest filling of the orbitals (7 atoms, 30 k-points, spin-polarised, light settings): 18 s on 4 vCPUs (AMD EPYC).", "Together these used 36 vCPU-minutes."]}}